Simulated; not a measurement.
{"formula": "Zn2WO4", "space_group": "C2/c", "property": "surface energy and band edges", "of": {"face": "(2 4 -1)", "termination": "half a plane of O, with Zn at 1.41 Å, ZnWO2 at 1.70 Å, half a plane of O at 1.94 Å and 2 O at 2.18 Å beneath it as cut"}, "method": {"name": "r²SCAN+U (U = 3 eV on W) on a slab, with HSE06 for the band edges that are marked so", "program": "dft", "known_error": "In our tests on ten faces, ionisation energies were on average 0.4 eV off in HSE06 and 0.8 in r²SCAN, and up to 1.1 and 1.7 too low (MgO), and seven faces' affinities 0.3 and 0.4 eV off on average, and up to 0.9 and 1.2; the surface energy is untested. No slab in those tests had a U."}, "notes": ["The cut isn't flat, but goes round some atoms.", "The cut breaks 11.6 Zn–O (2.15 to 2.22 Å) and 2.3 W–O (2.20 Å) bonds per nm², besides 2.3 Zn–O (2.69 Å) contacts, for the two new faces together.", "With a U, the d or f electrons at a face may have several states, and no other was sought.", "The slab is bare and stoichiometric. A learned potential (PET-OMat) chose its cut and starting positions, from which r²SCAN+U relaxed it, with its middle held. A reconstruction may have been missed.", "The values leave out spin–orbit coupling.", "The remaining notes are on the crystal's structure and ground state.", "In our tests on oxides, the gap in r²SCAN with a U missed measured ones by 0.5 eV on average, and was about as often too wide as too narrow."], "caution": "Some of these results are doubtful; see the notes after them.", "values": {"surface_energy_J_per_m2": 0.4, "ionisation_energy_eV": 5.74, "electron_affinity_eV": 4.26, "ionisation_energy_hse06_eV": 5.9, "electron_affinity_hse06_eV": 4.02, "gap_at_face_eV": 1.48, "tensile_surface_stress_averaged_over_directions_N_per_m": 0.7, "outer_atoms_move_out_from_slab_middle_A": {"O": 0.13}}, "structure": {"cell": {"a": 7.931, "b": 10.896, "c": 4.792, "beta": 115.26}, "sites": [["Zn", "8f", 0.1431, 0.1197, 0.4663], ["W", "4e", 0, 0.6028, 0.25], ["O", "8f", 0.1516, 0.4501, 0.1587], ["O", "8f", 0.1515, 0.2948, 0.6766]], "relaxed_in": "r²SCAN+U (U = 3 eV on W)", "starting_structure": "a calculated one from the Open Quantum Materials Database", "slab": {"atoms": 112, "thickness_A": 17.4, "surface_cell": {"a": 9.2, "b": 9.48, "gamma": 99.6}}}, "ground_state": {"method": "r²SCAN+U", "program": "dft", "energy_above_hull_meV_per_atom": 133, "magnetic_order": "none"}, "notes_on_the_results": {"notes": ["Those differ slightly, which adds to the error of any difference between the runs, and can by itself fail a check.", "The remaining notes are on the crystal's structure and ground state.", "The lowest calculated mixture of competing phases rests on the fitted energy of W, with which that metal's compounds are usually off by 0.1 eV for each of its atoms, and seldom by over 0.3. Alloys and other metal-rich compounds of W are left out in r²SCAN+U, and one of them might lower the mixture."]}, "run_times": {"this_property": ["The learned potential PET-OMat, first guess at the structure, which DFT may not use (14 atoms): 9 s on 4 vCPUs (AMD EPYC).", "The learned potential PET-OMat, screening and relaxations of candidate slabs, 3 runs (at most 128 atoms): from 1.7 min (1 face) to 13 min (16 faces) on 16 vCPUs (AMD EPYC), summing to 17 min.", "r²SCAN+U relaxation in a fixed cell (28 atoms, 12 k-points, cell with vacuum, 7 steps): 18 s on 16 vCPUs (AMD EPYC).", "r²SCAN+U relaxation in a fixed cell (42 atoms, 12 k-points, cell with vacuum, 7 steps): 62 s on 4 vCPUs (Intel Xeon Platinum 8488C).", "r²SCAN+U relaxation in a fixed cell, 2 runs (cell with vacuum): 4 s (28 atoms, 12 k-points, 9 steps) and 5 s (70 atoms, 4 k-points, 7 steps) on one H100 GPU.", "r²SCAN+U single point (28 atoms, 15 k-points, cell with vacuum): 3 s on one H100 GPU.", "r²SCAN+U single point, 4 runs: from 5 s (14 atoms, 75 k-points) to 32 s (70 atoms, 9 k-points, cell with vacuum) on 16 vCPUs (AMD EPYC), summing to 71 s.", "r²SCAN+U single point, 3 runs: from 9 s (14 atoms, 75 k-points) to 48 s (28 atoms, 6 k-points, cell with vacuum) on 4 vCPUs, summing to 70 s.", "r²SCAN+U single point with band energies, 3 runs (cell with vacuum): from 33 s (42 atoms, 15 k-points, bands at 29 k-points) to 2.0 min (112 atoms, 9 k-points, bands at 14 k-points) on 16 vCPUs (AMD EPYC), summing to 3.2 min.", "HSE06 single point with band energies (14 atoms, 90 k-points, bands at 4 k-points): 34 s on 16 vCPUs (AMD EPYC).", "r²SCAN+U single point with band energies, 2 runs (14 atoms, bands at 1 k-point): 4 s (45 k-points) and 17 s (90 k-points) on 4 vCPUs (Intel Xeon 6975P-C).", "HSE06 single point (28 atoms, 6 k-points, cell with vacuum): 2.9 min on 16 vCPUs (AMD EPYC).", "r²SCAN+U relaxation in a fixed cell, 2 runs (cell with vacuum, 6 steps): 24 s (42 atoms, 12 k-points) and 85 s (112 atoms, 4 k-points) on 16 vCPUs (AMD EPYC).", "r²SCAN+U single point, 3 runs (cell with vacuum): from 13 s (42 atoms, 15 k-points) to 53 s (112 atoms, 9 k-points) on 16 vCPUs (AMD EPYC), summing to 86 s.", "r²SCAN+U single point (28 atoms, 6 k-points, cell with vacuum): 16 s on 4 vCPUs (AMD EPYC).", "HSE06 single point, 2 runs (cell with vacuum): 24 s (28 atoms, 6 k-points) and 2.4 min (70 atoms, 4 k-points) on 16 vCPUs (AMD EPYC).", "Together these used 8.6 vCPU-hours and 11 s of an H100.", "These runs were for 3 cuts of its faces together."]}}